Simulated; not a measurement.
{"formula": "SrCa2Pd", "space_group": "Pnma", "property": "relaxed structure and formation energy", "method": {"name": "r²SCAN", "program": "dft", "known_error": "On alloys and other crystals with few anions or none in our tests, it missed measured formation enthalpies by 0.05 eV per atom and volumes by 1.5% on average. Its competing phases and elements may have used any of our builds. Put on one zero, their energies agreed within 0.13 meV per atom in nine of ten, but about one magnetic run in fifty ended in another state."}, "notes": ["A learned potential took the relaxation's first steps, and DFT finished it. No distortion of lower symmetry was looked for, except any that an order of spins or orbitals brings, so the crystal may be unstable against one.", "The hull is built from a list of measured and predicted phases of these elements, in the same method. Most of those were relaxed by a learned potential and then loosely by DFT, which in a few left the potential's cell as it was.", "In our tests the cohesive energies of 22 transition metals missed by 0.4 eV per atom on average, and a compound carries its elements' errors in proportion.", "The states at the Fermi level are averaged over about 0.1 eV.", "The formation energy is relative to fcc Sr (ferromagnetic in r²SCAN, unlike the real metal; the moments lower that metal by about 8 meV per Sr atom), fcc Ca and fcc Pd (ferromagnetic in r²SCAN, unlike the real metal; the moments lower that metal by about 10 meV per Pd atom)."], "values": {"formation_energy_eV_per_atom": -0.387, "energy_above_hull_meV_per_atom": 26, "cohesive_energy_eV_per_atom": 2.9, "band_gap_eV": 0.0, "states_at_fermi_level_per_eV_per_atom": 0.53, "unenhanced_sommerfeld_coefficient_mJ_per_K2_per_mol_of_atoms": 1.24, "density_g_per_cm3": 3.36, "volume_Å3_per_atom": 33.84, "magnetic_order": "none", "dimensions_of_bonding": 3, "is_polar": false, "nearest_neighbours_Å": {"Ca–Pd": 2.97, "Sr–Pd": 3.06}, "neighbours": {"Sr": "2 Pd at 3.06 and 3.19 Å (141° apart) and 10 Ca at 3.83 to 4.11 Å [1 more Pd at 4.01 Å]", "Ca": "3 Pd (1 at 2.97, 1 at 3.06 and 1 at 3.64 Å, the nearest two 100° apart), 4 Ca (1 at 3.66, 1 at 3.73 and 2 at 3.88 Å) and 5 Sr at 3.83 to 4.11 Å", "Pd": "6 Ca (2 at 2.97, 2 at 3.06 and 2 at 3.64 Å) and 2 Sr at 3.06 and 3.19 Å"}, "lowest_mixture_of_other_formulas": [{"formula": "Ca7Pd3", "space_group": "Pnma", "share_of_atoms": 0.417, "formation_energy_eV_per_atom": -0.503, "structure_is_by_analogy": true}, {"formula": "Ca5Pd2", "space_group": "C2/c", "share_of_atoms": 0.292, "formation_energy_eV_per_atom": -0.484, "structure_is_from": "the Materials Project"}, {"formula": "Sr6Pd", "space_group": "Pnma", "share_of_atoms": 0.292, "formation_energy_eV_per_atom": -0.217, "structure_is_from": "Alexandria"}], "energy_above_that_mixture_meV_per_atom": 26}, "structure": {"cell": {"a": 7.901, "b": 10.145, "c": 6.754}, "sites": [["Sr", "4c", 0.0407, 0.25, 0.1381], ["Ca", "8d", 0.1684, 0.0699, 0.6623], ["Pd", "4c", 0.3828, 0.25, 0.9264]], "relaxed_in": "r²SCAN", "before_relaxation": {"source": "a calculated one from the Alexandria database", "space_group": "Pnma", "cell": {"a": 7.981, "b": 10.019, "c": 6.717}, "sites": [["Sr", "4c", 0.0378, 0.25, 0.1342], ["Ca", "8d", 0.1705, 0.0671, 0.6579], ["Pd", "4c", 0.3825, 0.25, 0.9255]]}}, "notes_on_the_results": {"notes": ["Another structure of this formula, one built by analogy with a form of SrMg₂Pd, in space group Cmcm, lies 5 meV per atom below the crystal, which counts as a tie, and has nearly the same volume.", "No moments survive from a start with parallel spins."]}, "run_times": {"relaxation_and_ground_state": ["The learned potential PET-MAD, first guess at the structure, which DFT may not use (16 atoms): 11 s on 4 vCPUs (AMD EPYC).", "r²SCAN single point, 2 runs (16 atoms): 43 s (72 k-points, light settings) and 3.0 min (24 k-points, spin-polarised) on 4 vCPUs (Intel Xeon).", "r²SCAN single point, 2 runs (16 atoms): 11 s (72 k-points, spin-polarised, light settings) and 13 s (180 k-points) on 16 vCPUs (AMD EPYC).", "r²SCAN relaxation (16 atoms, 72 k-points, 5 steps): 34 s on 16 vCPUs (Intel Xeon).", "r²SCAN single point with band energies (16 atoms, 90 k-points, bands at 111 k-points): 12 s on 16 vCPUs (AMD EPYC).", "Together these used 34 vCPU-minutes."]}}